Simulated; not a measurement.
{"formula": "CaPt4In6", "space_group": "P-6m2", "property": "relaxed structure and formation energy", "method": {"name": "r²SCAN", "program": "our DFT code", "known_error": "On alloys and other crystals with few anions or none in our tests, it missed measured formation enthalpies by 0.05 eV per atom and volumes by 1.5% on average. Its competing phases and elements may have used any of our builds. Put on one zero, their energies agreed within 0.13 meV per atom in nine of ten, but about one magnetic run in fifty ended in another state."}, "notes": ["A learned potential took the relaxation's first steps, and DFT finished it. No distortion of lower symmetry was looked for, except any that an order of spins or orbitals brings, so the crystal may be unstable against one.", "The values with spin–orbit coupling rest on a further run, with no atom moved. All the others leave it out. In our tests on six compounds, our DFT code and VASP differed by 0.01 eV per atom on average in the coupling's effect on the formation energy.", "The hull is built from a list of measured and predicted phases of these elements, in the same method. Most of those were relaxed by a learned potential and then loosely by DFT, which in a few left the potential's cell as it was.", "In our tests the cohesive energies of 22 transition metals missed by 0.4 eV per atom on average, and a compound carries its elements' errors in proportion.", "The states at the Fermi level are averaged over about 0.1 eV.", "A label such as Pt1 counts that element's sites, in the structure's order.", "The formation energy is relative to fcc Ca, fcc Pt and tetragonal In."], "caution": "Some of these results are doubtful; see the notes after them.", "values": {"formation_energy_eV_per_atom": -0.666, "energy_above_hull_meV_per_atom": 41, "cohesive_energy_eV_per_atom": 4.23, "band_gap_eV": 0.0, "states_at_fermi_level_per_eV_per_atom": 0.41, "unenhanced_sommerfeld_coefficient_mJ_per_K2_per_mol_of_atoms": 0.95, "density_g_per_cm3": 10.95, "volume_Å3_per_atom": 20.82, "magnetic_order": "none", "formation_energy_with_spin_orbit_eV_per_atom": -0.64, "band_gap_with_spin_orbit_eV": 0.0, "states_at_fermi_level_with_spin_orbit_per_eV_per_atom": 0.4, "dimensions_of_bonding": 3, "is_polar": false, "nearest_neighbours_Å": {"Pt–In": 2.71, "Ca–In": 3.38}, "neighbours": {"Ca": "6 In at 3.38 Å and 6 Pt at 3.53 Å", "Pt1": "9 In (3 at 2.72 and 6 at 2.88 Å) [tricapped trigonal prism]", "Pt2": "6 In (2 at 2.71 and 4 at 2.79 Å), 2 Pt at 2.98 Å and 2 Ca at 3.53 Å", "In1": "5 Pt (1 at 2.72 and 4 at 2.79 Å) and 6 In (2 at 3.13 and 4 at 3.24 Å)", "In2": "4 Pt (2 at 2.71 and 2 at 2.88 Å), 6 In (4 at 3.24 and 2 at 3.31 Å) and 2 Ca at 3.38 Å [distorted cuboctahedron]"}, "lowest_mixture_of_other_formulas": [{"formula": "PtIn2", "space_group": "Fm-3m", "share_of_atoms": 0.727, "formation_energy_eV_per_atom": -0.608, "structure_is_from": "the Materials Project"}, {"formula": "CaPtIn", "space_group": "Pnma", "share_of_atoms": 0.182, "formation_energy_eV_per_atom": -0.944, "structure_is_from": "the Materials Project"}, {"formula": "CaPt2", "space_group": "Fd-3m", "share_of_atoms": 0.091, "formation_energy_eV_per_atom": -1.024, "structure_is_from": "the Materials Project"}], "energy_above_that_mixture_meV_per_atom": 41}, "structure": {"cell": {"a": 7.833, "c": 4.309}, "sites": [["Ca", "1a", 0, 0, 0], ["Pt", "1c", "1/3", "2/3", 0], ["Pt", "3k", 0.7936, 0.2064, 0.5], ["In", "3j", 0.5334, 0.4666, 0], ["In", "3k", 0.1924, 0.8076, 0.5]], "relaxed_in": "r²SCAN", "before_relaxation": {"source": "a guess, made by putting other elements into a known structure and scaling its cell", "space_group": "P-6m2", "cell": {"a": 7.772, "c": 4.403}, "sites": [["Ca", "1a", 0, 0, 0], ["Pt", "1c", "1/3", "2/3", 0], ["Pt", "3k", 0.7908, 0.2092, 0.5], ["In", "3j", 0.5344, 0.4656, 0], ["In", "3k", 0.197, 0.803, 0.5]]}}, "notes_on_the_results": {"notes": ["Another structure of this formula, one from Alexandria in space group I-42m, lies 16 meV per atom below the crystal. That structure has a formation energy of −0.682 eV per atom and 22.2 Å³ per atom, and is listed with 11 atoms in its primitive cell. On its own mesh of k-points, that structure's gap is zero in r²SCAN.", "No lower state came from starting with parallel spins."]}, "run_times": {"relaxation_and_ground_state": ["The learned potential PET-MAD, first guess at the structure, which DFT may not use (11 atoms): 14 s on 4 vCPUs (AMD EPYC).", "Our DFT code, r²SCAN single point, 5 runs (11 atoms): from 19 s (200 k-points, light settings) to 48 s (588 k-points) on 4 vCPUs (Intel Xeon), summing to 2.8 min.", "Our DFT code, r²SCAN relaxation, 2 runs (11 atoms, 5 steps): 14 s (225 k-points) and 18 s (588 k-points) on 16 vCPUs (Intel Xeon).", "Our DFT code, r²SCAN single point with band energies (11 atoms, 225 k-points, bands at 116 k-points): 24 s on 16 vCPUs (Intel Xeon).", "Our DFT code, r²SCAN single point with density of states (11 atoms, 112 k-points, 896-point k-mesh for the density of states): 55 s on 4 vCPUs (Intel Xeon).", "Our DFT code, r²SCAN+SOC single point with density of states (11 atoms, 112 k-points, 896-point k-mesh for the density of states): 21 s on 16 vCPUs (AMD EPYC).", "Together these used 36 vCPU-minutes."]}}